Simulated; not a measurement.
{"subject": "SiGe with Bi on 3.7% of the Si sites (8.7×10²⁰ cm⁻³)", "series": ["Dopants on 3.7% of the Si sites of SiGe (8.7×10²⁰ cm⁻³)", "Bi on Si in SiGe"], "host": {"name": "SiGe", "space_group": "F-43m", "conventional_vectors_ang": {"a": [5.547, 0.0, 0.0], "b": [0.0, 5.547, 0.0], "c": [0.0, 0.0, 5.547]}, "about": "Its lattice was relaxed beforehand in our DFT code, with r²SCAN. It's an ordered model of an alloy whose real crystals are usually disordered.", "conduction_edge_at": "0.83 of the way from Γ to X", "valence_edge_at": "Γ"}, "cell": {"about": "One neutral dopant in a periodic cell with the undoped lattice, so the dopants form an ordered array, all of them substitutional, with no pairs, clusters or compensating defects. It doesn't show whether so much can be dissolved, or how much of it would be active in a real sample. In particular, one neutral dopant can't form a negative DX centre by taking another's electron.", "formula": "Ge27Si26Bi", "nearest_dopants_apart_ang": 11.8, "vectors_ang": [[0.0, 8.32, 8.32], [8.32, 0.0, 8.32], [8.32, 8.32, 0.0]]}, "structure": {"method": "r²SCAN in VASP 6.6.1 (our patched build), on a k-mesh of 3×3×3, through Γ, with our own optimiser. PBEsol first relaxed 6 starts with no symmetry in a cell of 64 atoms: the dopant on its site, with its neighbours moved out or in, with a bond broken in either of two ways, and shaken. r²SCAN then relaxed the lowest few there, each with the symmetry that it nearly had, and the best once more with no symmetry and a bond stretched. The lowest, and up to three others that might be lower at this concentration, were then relaxed in this cell. A form with less symmetry is taken only if it's lower by about 0.03 eV. In r²SCAN, a dopant whose valence differs from the replaced atom's began with a moment, and unless one is given lost it, or was lower without it. A hybrid's own relaxation, which wasn't run, might trap a carrier that this leaves free.", "site": "Si site, beside 4 Ge", "point_group": "-43m", "keeps_the_site's_symmetry": true, "dopant's_move_ang": 0.0, "bonds_ang": ["Ge 2.663", "Ge 2.663", "Ge 2.663", "Ge 2.663"], "the_replaced_atom's_bonds_ang": ["Ge 2.402", "Ge 2.402", "Ge 2.402", "Ge 2.402"], "atoms_near_the_dopant_ang": ["Bi 0.000 0.000 0.000", "Ge -1.537 1.537 1.538", "Ge 1.538 -1.537 1.538", "Ge 1.538 1.538 -1.537", "Ge -1.537 -1.537 -1.538", "Si 2.802 2.802 0.016", "Si -2.802 -2.802 0.016", "Si 2.802 0.016 2.802", "Si -0.016 -2.802 2.802", "Si -2.802 0.016 -2.802", "Si -0.016 2.802 -2.802", "Si 0.016 2.802 2.802", "Si -2.802 -0.016 2.802", "Si -2.802 2.802 -0.016", "Si 0.016 -2.802 -2.802", "Si 2.802 -0.016 -2.802", "Si 2.802 -2.802 -0.016"]}, "lattice_strain": {"method": "r²SCAN in VASP 6.6.1 (our patched build): the doped cell's stress, less the undoped cell's and corrected for the plane waves' cutoff and the forces left on its atoms, over the host's stiffness. This is the strain that would free the cell, to first order, averaged over the dopant's orientations. It includes the free carriers' own effect. The bands below are at the undoped lattice, and the gap's further change is the undoped host's under this strain, in r²SCAN.", "known_error": "Against measured lattices, for 17 dopants in Si, Ge, diamond, GaAs, GaSb and two oxides, the median error in the strain over the dopants' density was 0.25 Å³, or 9%, with every sign right, which passed our check. In those oxides, Nb's in SrTiO₃ was 1% too large, and Sn's in In₂O₃ 37% too small. It has no layered host.", "mean_linear_strain_percent": 0.468, "linear_strain_over_the_dopants'_density_ang3": 5.39, "gap's_further_change_eV": 0.022}, "bands": {"method": "Each method is a self-consistent run in VASP 6.6.1 (our patched build) on the structure above, with a Gaussian smearing of 0.08 eV and no spin–orbit coupling. Our own script unfolds its orbitals by projecting them on the host's Bloch states. A doped cell's band edge is where most of the weight of the host's edge state has gone, so the dopant's own states may lie in the gap beyond it. Where the dopant splits degenerate states, an edge or valley is the mean of those that fold onto one k-point of the cell. Changes are from the same cell with no dopant, and an edge's own shift is against the mean potential at the cores of the host's atoms beyond the dopant's neighbours. A share on an atom is that of the weight within all the atoms' spheres. Carriers count as free where over half of their orbital (or 35%, if that gives a whole number of them) lies on the host's few states nearest the edge, or nearly all on its nearest dozen, and the edge itself holds some. Two filled orbitals that share one such state evenly count as one. The plane waves reach 330 eV, with the PAW files Bi_d_GW, Ge_GW and Si_GW. The undoped host's Fermi surface for that many carriers comes from fine k-meshes of its primitive cell, in the same method, at 0 K, and gives the rigid bands' values. The unfolded band's shift and slope at 4 pairs of k-points then give the values with the dopant, and those with the same carriers in a uniform background in its place. Those points lie away from the array's Bragg planes, on HSE06's surface for the nearest of 0.5, 1, 2 or 3 carriers in the cell. An ordered array also slows an orbital just by mixing in the host's states that it folds nearby, as a random alloy wouldn't. So the slope is divided by that which the same mixture of up to 14 of the nearest would have in the rigid bands. The Fermi level and the edges keep the array's repulsion between those states, except among nearly level ones, whose mean is taken. The optical mass is ne²/ε₀ωp², with ωp unscreened, so a measured plasma edge lies lower by about √ε∞. It has no enhancement by phonons. None of these functionals has the carriers' dynamical screening, which narrows a real doped crystal's gap, and only the hybrid has part of their exchange.", "known_error": "The masses missed our check against measured plasma energies: for 10 pairs of host and dopant, HSE06's median error was 32%, and the meta-GGAs' 19 to 34%. In HSE06, Mo in In₂O₃ got no mass, and counts as a miss. P in Ge was within 1%, Sn in In₂O₃ about 10% too light, C in GaAs 45% too heavy, and Nb in SrTiO₃ 65% too light. Two labs' masses for Al in ZnO themselves differ by a factor of 1.8. The rise of the absorption edge, or of the Fermi level over the valence edge, missed our check: for 10 donors in oxides and GaN, HSE06's was always above the measured one, by a median of 0.24 eV, or 82%, and the meta-GGAs' by 0.23 to 0.29 eV. It had the right order in 39 of the 41 pairs of one lab's samples that differ by over 0.05 eV. The gap's narrowing by carriers missed our check: for Si in β-Ga₂O₃ and Zn in GaAs, HSE06 gave only about 12% of that inferred from measurements, and the meta-GGAs about 5%. In our tests on F in ZnO and Al in Si, a cutoff of 620 eV with finer grids moved the meta-GGAs' change of gap, Fermi level and mass by at most 1%. For Al in 54 atoms of Si, a finer k-mesh moved HSE06's by 3%, 1% and under 1%. The array's shape matters. For 147 dopants in two shapes of cell, scaled to one concentration, r²SCAN's change of gap differed by a median of 0.012 eV (28% of it), and for one in ten by over 0.04 eV, or more than its own size. Between two shapes of cell, for 120 donors and acceptors in r²SCAN, the dopant's effect on the Fermi level differed by a median of 0.006 eV (2% of its depth), and for one in ten by over 0.04 eV (9%). Its effect on the mass differed by under 4% of the mass for nine in ten.", "HSE06, a screened hybrid": {"k_mesh": "2×2×2, through Γ", "spin": "It was run without spin.", "outcome": "Each dopant gives 1 free electron to the host's conduction band, or 8.7×10²⁰ cm⁻³.", "undoped_gap_eV": 1.1, "gap_change_eV": -0.08, "conduction_edge": {"shift_eV": -0.098, "weight_kept_percent": 93, "on_the_dopant_percent": 4.7}, "valence_edge": {"shift_eV": -0.018, "weight_kept_percent": 98, "on_the_dopant_percent": 4.1}, "next_valleys": [{"band": "conduction", "at": "L", "from_the_edge_when_undoped_eV": 0.43, "change_eV": 0.001}], "free_electrons": {"with_the_dopant": {"fermi_level_above_the_conduction_edge_eV": 0.276, "fermi_level_above_the_valence_edge_eV": 1.296, "optical_mass_in_electron_masses": 0.373, "unscreened_plasma_energy_eV": 1.79}, "undoped_in_a_uniform_background": {"gap_change_eV": -0.036, "fermi_level_above_the_conduction_edge_eV": 0.269, "optical_mass_in_electron_masses": 0.359, "unscreened_plasma_energy_eV": 1.83}, "undoped_with_rigid_bands": {"fermi_level_above_the_conduction_edge_eV": 0.269, "optical_mass_in_electron_masses": 0.365, "unscreened_plasma_energy_eV": 1.81, "states_at_the_fermi_level_per_eV_cm3": 5.2e+21}}, "band_at_the_fermi_surface": {"slope_over_the_undoped_band's": 0.98, "at_each_pair_of_k_points": [0.93, 0.98, 0.99, 1.0], "with_only_the_seven_nearest_put_down_to_the_array": 0.96, "with_the_array's_own_slowing": 0.95, "weight_kept_percent": 94, "on_the_dopant_percent": 4.5, "mostly_in_its_shell": "s", "on_the_replaced_atom_when_undoped_percent": 1.7}, "notes": ["The dopant's effect on the Fermi level's depth is uncertain, as another method's note shows."]}, "r²SCAN, a meta-GGA": {"k_mesh": "6×6×6, through Γ", "spin": "It was run without spin.", "outcome": "Each dopant gives 1 free electron to the host's conduction band, or 8.7×10²⁰ cm⁻³.", "undoped_gap_eV": 0.774, "gap_change_eV": -0.05, "conduction_edge": {"shift_eV": -0.073, "weight_kept_percent": 93, "on_the_dopant_percent": 4.3}, "valence_edge": {"shift_eV": -0.023, "weight_kept_percent": 98, "on_the_dopant_percent": 4.0}, "next_valleys": [{"band": "conduction", "at": "L", "from_the_edge_when_undoped_eV": 0.421, "change_eV": -0.017}], "free_electrons": {"with_the_dopant": {"fermi_level_above_the_conduction_edge_eV": 0.265, "fermi_level_above_the_valence_edge_eV": 0.989, "optical_mass_in_electron_masses": 0.388, "unscreened_plasma_energy_eV": 1.76}, "undoped_in_a_uniform_background": {"gap_change_eV": -0.01, "fermi_level_above_the_conduction_edge_eV": 0.26, "optical_mass_in_electron_masses": 0.374, "unscreened_plasma_energy_eV": 1.79}, "undoped_with_rigid_bands": {"fermi_level_above_the_conduction_edge_eV": 0.26, "optical_mass_in_electron_masses": 0.375, "unscreened_plasma_energy_eV": 1.79, "states_at_the_fermi_level_per_eV_cm3": 5.3e+21}, "rigid_bands'_change_with_spin_orbit_coupling": {"fermi_level's_depth_eV": 0.0, "optical_mass_percent": 0}}, "band_at_the_fermi_surface": {"slope_over_the_undoped_band's": 0.97, "at_each_pair_of_k_points": [0.9, 0.97, 0.98, 0.98], "with_only_the_seven_nearest_put_down_to_the_array": 0.95, "with_the_array's_own_slowing": 0.94, "weight_kept_percent": 94, "on_the_dopant_percent": 4.3, "mostly_in_its_shell": "s", "on_the_replaced_atom_when_undoped_percent": 1.7}, "notes": ["The dopant's effect on the Fermi level's depth is uncertain. Against the uniform background it's +0.01 eV by the sampled k-points, but -0.03 eV by the two cells' own k-meshes, of a depth of 0.27 eV."]}, "TASK, a meta-GGA made for band gaps": {"k_mesh": "6×6×6, through Γ", "spin": "It was run without spin.", "outcome": "Each dopant gives 1 free electron to the host's conduction band, or 8.7×10²⁰ cm⁻³.", "undoped_gap_eV": 1.105, "gap_change_eV": -0.084, "conduction_edge": {"shift_eV": -0.103, "weight_kept_percent": 87, "on_the_dopant_percent": 5.9, "split_between": [{"shift_eV": -0.103, "weight_percent": 87}, {"shift_eV": 0.276, "weight_percent": 11}]}, "valence_edge": {"shift_eV": -0.019, "weight_kept_percent": 98, "on_the_dopant_percent": 4.1}, "next_valleys": [{"band": "conduction", "at": "L", "from_the_edge_when_undoped_eV": 0.541, "change_eV": -0.018}], "free_electrons": {"with_the_dopant": {"fermi_level_above_the_conduction_edge_eV": 0.279, "fermi_level_above_the_valence_edge_eV": 1.3, "optical_mass_in_electron_masses": 0.38, "unscreened_plasma_energy_eV": 1.77}, "undoped_in_a_uniform_background": {"gap_change_eV": -0.029, "fermi_level_above_the_conduction_edge_eV": 0.263, "optical_mass_in_electron_masses": 0.357, "unscreened_plasma_energy_eV": 1.83}, "undoped_with_rigid_bands": {"fermi_level_above_the_conduction_edge_eV": 0.265, "optical_mass_in_electron_masses": 0.36, "unscreened_plasma_energy_eV": 1.82, "states_at_the_fermi_level_per_eV_cm3": 5e+21}}, "band_at_the_fermi_surface": {"slope_over_the_undoped_band's": 0.95, "at_each_pair_of_k_points": [0.85, 0.95, 0.97, 0.97], "with_only_the_seven_nearest_put_down_to_the_array": 0.92, "with_the_array's_own_slowing": 0.9, "weight_kept_percent": 93, "on_the_dopant_percent": 4.9, "mostly_in_its_shell": "s", "on_the_replaced_atom_when_undoped_percent": 1.7}, "notes": ["The dopant's effect on the Fermi level's depth is uncertain. Against the uniform background it's +0.02 eV by the sampled k-points, but -0.04 eV by the two cells' own k-meshes, of a depth of 0.28 eV."]}, "LAK, a meta-GGA made for gaps and bonding": {"k_mesh": "6×6×6, through Γ", "spin": "It was run without spin.", "outcome": "Each dopant gives 1 free electron to the host's conduction band, or 8.7×10²⁰ cm⁻³.", "undoped_gap_eV": 1.111, "gap_change_eV": -0.072, "conduction_edge": {"shift_eV": -0.082, "weight_kept_percent": 89, "on_the_dopant_percent": 5.5, "split_between": [{"shift_eV": -0.082, "weight_percent": 89}, {"shift_eV": 0.31, "weight_percent": 9}]}, "valence_edge": {"shift_eV": -0.01, "weight_kept_percent": 98, "on_the_dopant_percent": 4.4}, "next_valleys": [{"band": "conduction", "at": "L", "from_the_edge_when_undoped_eV": 0.451, "change_eV": -0.019}], "free_electrons": {"with_the_dopant": {"fermi_level_above_the_conduction_edge_eV": 0.26, "fermi_level_above_the_valence_edge_eV": 1.299, "optical_mass_in_electron_masses": 0.404, "unscreened_plasma_energy_eV": 1.72}, "undoped_in_a_uniform_background": {"gap_change_eV": -0.004, "fermi_level_above_the_conduction_edge_eV": 0.252, "optical_mass_in_electron_masses": 0.382, "unscreened_plasma_energy_eV": 1.77}, "undoped_with_rigid_bands": {"fermi_level_above_the_conduction_edge_eV": 0.252, "optical_mass_in_electron_masses": 0.382, "unscreened_plasma_energy_eV": 1.77, "states_at_the_fermi_level_per_eV_cm3": 5.5e+21}}, "band_at_the_fermi_surface": {"slope_over_the_undoped_band's": 0.95, "at_each_pair_of_k_points": [0.86, 0.95, 0.97, 0.97], "with_only_the_seven_nearest_put_down_to_the_array": 0.92, "with_the_array's_own_slowing": 0.91, "weight_kept_percent": 92, "on_the_dopant_percent": 5.1, "mostly_in_its_shell": "s", "on_the_replaced_atom_when_undoped_percent": 1.7}, "notes": ["The dopant's effect on the Fermi level's depth is uncertain. Against the uniform background it's +0.01 eV by the sampled k-points, but -0.03 eV by the two cells' own k-meshes, of a depth of 0.26 eV."]}, "agreement": "The methods agree on the number of free carriers. At the undoped lattice the gap narrows in HSE06, r²SCAN, TASK and LAK. Against the rigid bands', the optical mass changes by no more than 8% in HSE06, r²SCAN, TASK and LAK."}, "run_times": ["PBEsol relaxation of a doped cell in VASP, 6 runs (64 atoms): 200 to 438 s each on 8 vCPUs (AMD EPYC).", "r²SCAN relaxation of a doped cell in VASP (64 atoms): 458 s on 16 vCPUs (AMD EPYC).", "r²SCAN relaxation of a doped cell in VASP (64 atoms): 1,159 s on 32 vCPUs (AMD EPYC).", "r²SCAN relaxation of a doped cell in VASP (54 atoms): 680 s on 8 vCPUs (Intel Xeon).", "r²SCAN bands of the doped cell in VASP (54 atoms): 489 s on 16 vCPUs (AMD EPYC).", "r²SCAN stress of the doped cell in VASP (54 atoms): 542 s on 16 vCPUs (AMD EPYC).", "r²SCAN stress of the undoped cell in VASP (54 atoms): 821 s on 16 vCPUs (AMD EPYC).", "r²SCAN bands of the undoped cell in VASP (54 atoms): 1,345 s on 16 vCPUs (Intel Xeon).", "r²SCAN bands of the undoped cell with carriers in a uniform background in VASP (54 atoms): 605 s on 16 vCPUs (AMD EPYC).", "TASK bands of the doped cell in VASP (54 atoms): 574 s on 16 vCPUs (AMD EPYC).", "TASK bands of the undoped cell in VASP (54 atoms): 655 s on 16 vCPUs (Intel Xeon).", "TASK bands of the undoped cell with carriers in a uniform background in VASP (54 atoms): 529 s on 16 vCPUs (AMD EPYC).", "LAK bands of the doped cell in VASP (54 atoms): 554 s on 16 vCPUs (AMD EPYC).", "LAK bands of the undoped cell in VASP (54 atoms): 825 s on 16 vCPUs (AMD EPYC).", "LAK bands of the undoped cell with carriers in a uniform background in VASP (54 atoms): 669 s on 16 vCPUs (AMD EPYC).", "HSE06 bands of the doped cell in VASP (54 atoms): 1,848 s on 32 vCPUs (AMD EPYC).", "HSE06 bands of the undoped cell in VASP (54 atoms): 1,030 s on 32 vCPUs (Intel Xeon).", "HSE06 bands of the undoped cell with carriers in a uniform background in VASP (54 atoms): 1,453 s on 32 vCPUs (AMD EPYC)."]}